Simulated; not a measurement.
{"film": "amorphous In–Ga oxide (In:Ga = 3:1)", "defect": "one added H", "method": "Plane-wave PAW DFT in VASP 6.6.1, with the potentials In_d, Ga_d_GW, Zn, O and H, at 450 eV, in a periodic amorphous cell of about 72 metal atoms, made self-consistent at the one k-point (¼, ¼, ¼). Each run begins with a rough one in PBEsol, which in a charged cell gives a BRMIX warning, as it starts from neutral atoms. Every run is a single point at a structure that r²SCAN relaxed in our DFT code, in a cell that a learned potential had quenched. A defect's structure is a minimum from a search about one site. It needn't be the lowest there, nor its charge the stable one. The cell has one defect for about 100 O, and a uniform background cancels any charge. Its O are matched to the perfect film's by the least movement, which also names any vacant site, and a distance from the defect is from the nearest of that site and its H. r²SCAN and LAK are meta-GGAs, and HSE06 is a screened hybrid. A quadrupole coupling, as NMR sees it, is C_Q = eQV_zz/h, where V_zz is the largest principal value in size of the electric field gradient at the nucleus, with the atoms at rest and no spin. η is that tensor's asymmetry, from 0 to 1, and near 1 the sign of C_Q means little. Q is 2.85783 for ²H, −25.58 for ¹⁷O, 772 for ¹¹⁵In, 107 for ⁷¹Ga and 122 for ⁶⁷Zn, in mb (Pyykkö, Mol. Phys. 116, 1328, 2018), the last good to 8%. The cores are frozen, so their polarisation is left out. The atoms described are any H, any hydroxyl's O, the nearest metal to any H on metal and, where electrons are trapped, the nearby metal or pair of metals whose spheres gain most s electrons in r²SCAN. Beside an H, those must also match the metals that hold the electrons in our DFT code. If that leaves no O or no metal, the most changed one is added, which is that within 4 Å whose 1s level the defect moves most, up or down. In, Ga and Zn count as bonded to O within 2.65, 2.35 and 2.5 Å, and to H within 2.45, 2.2 and 2.25, and H to O within 1.3.", "film's_making": "The film is modelled by 8 cubic, periodic and stoichiometric cells of 180 atoms, with no surface and no hydrogen of their own. A learned potential cooled each from a melt, at 10 K/ps from 1,900 to 700 K, at no pressure. r²SCAN relaxed the cells to zero pressure, though a cube keeps a shear stress of about 1 GPa, and aged them: it put a vacancy (neutral, and +2) or a proton at each O, or a hydride beside each metal atom, relaxed, undid that and relaxed again, and kept any form that was over 0.04 eV lower with no O–O or metal–metal bond. A wider search can still find lower ones. A sputtered or ALD film isn't made so, and its structure may differ.", "known_errors": "Against PySCF's r²SCAN with all electrons in 11 small molecules, the gradients at In, Ga and Zn were on average 10 to 12% too small with the usual potentials, and 2 to 4% with semicore ones, which free the next s and p shells. With either they were about 4% too small at O, and 3% too large at H. In four cells of amorphous InGaZnO₄, semicore potentials raised In's by 10%, Ga's by 9% and Zn's by 4%. No value here is corrected for that. In five defects' cells with the usual potentials, a cutoff of 600 eV or four k-points moved an element's in r²SCAN by under 1% on average. No larger cell was tried, and no second code has repeated a film.", "lab_check": "Against seven measured couplings of Zn, Ga and O in crystalline oxides and hydroxides, r²SCAN's median miss was 20%, which misses our bar of 15%, LAK's 20% and HSE06's 18%. r²SCAN's were 20 to 26% too small at three Ga, 43% at the one Zn, and up to 17% too large at three O. With semicore potentials, which we tried afterwards, its median miss was 18%. We found none at In or H, or in a film.", "series": "Quadrupole couplings: added H atoms in amorphous In–Ga oxide (In:Ga = 3:1)", "cell": {"name": "cell 8, site 176", "atoms_with_no_defect": "In54 Ga18 O108", "side_Å": 13.25, "film's_density_g/cm³": 6.51}, "charge": "+1", "hydrogen_is": "a hydroxyl", "atoms_within_4_Å_of_the_defect_or_described_below,_by_their_numbers_in_this_cell,_xyz_in_Å": "H 180: 0.00 0.00 0.00; O 176: 0.82 -0.38 0.36; O 141: -1.31 1.64 0.24; O 146: -1.90 -0.82 1.21; Ga 66: -0.06 2.20 -1.09; O 151: 0.52 0.86 -2.25; In 14: -0.27 -2.04 1.39; In 32: -0.99 0.94 2.19; In 8: 2.00 -0.58 -1.55; O 118: 1.37 2.64 0.02; O 164: -2.24 -0.42 -2.13; In 6: 2.48 1.42 1.32; In 31: -3.18 -0.23 -0.25; O 73: -0.21 -3.31 -0.48; O 138: -0.14 -0.93 3.25; O 173: 1.07 1.47 2.88; O 147: 0.87 -1.86 -2.97; O 174: 3.62 0.28 -0.09; In 5: -0.67 -0.42 -3.60; O 133: 2.97 -2.15 -0.59; O 97: -1.41 3.08 -2.00; O 172: 3.18 -0.39 2.34", "nuclei": [{"nucleus": "²H of atom 180", "is": "a hydroxyl's H", "neighbours_(and_how_many_O_each_metal_has)": "nearest O at 0.972 and 2.11 Å; its O has In at 2.25 Å (6 O), In at 2.25 Å (6 O), In at 2.63 Å (6 O)", "C_Q_MHz": {"r²SCAN": 0.274, "LAK": 0.273, "HSE06": 0.276}, "η": {"r²SCAN": 0.05, "LAK": 0.06, "HSE06": 0.05}}, {"nucleus": "¹⁷O of atom 176", "is": "a hydroxyl's O", "neighbours_(and_how_many_O_each_metal_has)": "In at 2.25 Å (6 O), In at 2.25 Å (6 O), In at 2.63 Å (6 O); H at 0.972 Å", "from_the_defect_Å": 0.97, "in_the_perfect_film": "In at 2.13 Å (6 O), In at 2.21 Å (6 O), In at 2.31 Å (6 O), In at 2.64 Å (7 O)", "moved_from_there_Å": 0.22, "in_the_perfect_film_in_r²SCAN": {"C_Q_MHz": 4.23, "η": 0.4}, "C_Q_MHz": {"r²SCAN": -5.77, "LAK": -6.14, "HSE06": -5.71}, "η": {"r²SCAN": 0.43, "LAK": 0.36, "HSE06": 0.47}}, {"nucleus": "¹¹⁵In of atom 6", "is": "the most changed metal within 4 Å", "neighbours": "O at 2.09, 2.10, 2.11, 2.14, 2.19 and 2.63 Å; nearest metal In at 3.22 Å", "from_the_defect_Å": 3.15, "in_the_perfect_film": "O at 2.11, 2.13, 2.14, 2.14, 2.21 and 2.31 Å; nearest metal In at 3.18 Å", "moved_from_there_Å": 0.15, "in_the_perfect_film_in_r²SCAN": {"C_Q_MHz": 127, "η": 0.35}, "C_Q_MHz": {"r²SCAN": 174, "LAK": 173, "HSE06": 180}, "η": {"r²SCAN": 0.23, "LAK": 0.23, "HSE06": 0.25}}], "other_atoms_within_4_Å": {"columns": "the atom (and its neighbours), its distance from the defect in Å, C_Q in MHz in the perfect film in r²SCAN, the same here in r²SCAN, LAK and HSE06, and η here in r²SCAN", "rows": ["O 141 (In2Ga, was In3Ga) 2.11 2.44 3.63 3.37 3.82 0.53", "O 146 (In3, was In3Ga) 2.39 2.83 3.83 3.54 4.04 0.84", "Ga 66 (4 O) 2.45 21.5 22.3 22.3 22.8 0.55", "O 151 (In3Ga) 2.47 -2.62 -2.75 -2.61 -2.85 0.70", "In 14 (6 O) 2.49 -154 -264 -264 -280 0.32", "In 32 (6 O, was 7 O) 2.58 -136 174 172 182 0.04", "In 8 (6 O) 2.60 -213 -212 -211 -223 0.62", "O 118 (In2Ga) 2.98 5.07 5.48 5.08 5.73 0.65", "O 164 (In4) 3.12 -2.87 -2.90 -2.61 -3.10 0.44", "In 31 (5 O, was 6 O) 3.20 280 345 343 360 0.44", "O 73 (In4) 3.35 3.03 3.36 3.16 3.52 0.83", "O 138 (In4) 3.38 2.49 2.55 2.35 2.68 0.55", "O 173 (In3Ga) 3.41 -2.98 -3.01 -2.92 -3.09 0.80", "O 147 (In4) 3.61 2.60 2.76 2.55 2.98 0.71", "O 174 (In2Ga2) 3.63 3.64 3.08 2.93 3.15 0.08", "In 5 (6 O) 3.69 -104 112 109 119 0.81", "O 133 (In2Ga) 3.72 4.00 4.29 3.93 4.54 0.18", "O 97 (In3Ga) 3.93 -2.35 -2.58 -2.48 -2.65 0.61", "O 172 (In3Ga) 3.97 2.32 1.90 1.85 1.93 0.80"]}, "run_times": ["r²SCAN ground state, with core levels and field gradients, in VASP, 2 runs (180 to 181 atoms): 496 to 634 s each on 16 vCPUs (AMD EPYC).", "LAK ground state, with core levels and field gradients, in VASP (181 atoms): 1,321 s on 16 vCPUs (Intel Xeon).", "HSE06 ground state, with core levels and field gradients, in VASP (181 atoms): 3,534 s on 16 vCPUs (AMD EPYC)."]}